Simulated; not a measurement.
{"formula": "Ni9InGe2", "space_group": "P4/mmm", "property": "orbital make-up of the electronic states", "method": {"name": "r²SCAN, with Löwdin's projections of the states", "program": "our DFT code", "known_error": "In our tests on 61 crystals, our DFT code and VASP agreed within 0.05 eV on a centre and 1 point on a share nine times in ten, but another choice of orbitals often changes a share by 10 to 60% of itself, and typically moves a centre by 0.1 eV, or by 0.3 for an early metal's d and 0.7 for a metal's p."}, "notes": ["Our DFT code projects the states on free atoms' orbitals, made orthogonal by Löwdin's method, and our own script averages over energy, so counts and shares are approximate.", "A shell's centre is the mean energy of the middle 80% of its filled states, over all its element's atoms, and its marks are the means around their 10% and 90% points. Its count includes its share of the bonds, so a formally empty shell has one too.", "Energies are from the Fermi level, and states are counted down to −12 eV, or −17 for In 5s, In 5p, Ge 4s and Ge 4p. A shell may have gaps between its marks, so its centre is a mean and needn't be a level. Weight in a distant band can pull a mark far out, and the centre too.", "Densities of states are of both spins, and are converged to about 5%, except beside narrow peaks and in dips. Those at the Fermi level are averaged over about 0.1 eV, so beside a steep edge they take in its tail.", "The rest of the states lies in shells that aren't named, such as most elements' outer s, or in no orbital, as between the atoms. Most metals' empty p shells aren't projected on, so their neighbours' counts and shares take in part of that weight.", "These states are calculated without spin–orbit coupling, which would split In 5p."], "caution": "The crystal's structure or ground state is in some doubt; see the notes after the results.", "values": {"filled_shells": {"Ni 3d": {"electrons_per_atom": 8.9, "centre_eV": -1.89, "lower_mark_eV": -3.7, "upper_mark_eV": -0.6}, "In 5s": {"electrons_per_atom": 1.3, "centre_eV": -6.68, "lower_mark_eV": -9.1, "upper_mark_eV": -2.0}, "In 5p": {"electrons_per_atom": 2.4, "centre_eV": -4.11, "lower_mark_eV": -7.5, "upper_mark_eV": -1.8}, "Ge 4s": {"electrons_per_atom": 1.5, "centre_eV": -9.72, "lower_mark_eV": -11.6, "upper_mark_eV": -3.2}, "Ge 4p": {"electrons_per_atom": 3.0, "centre_eV": -4.9, "lower_mark_eV": -7.2, "upper_mark_eV": -2.3}}, "states_at_the_fermi_level_per_eV_per_atom": 0.69, "mean_states_per_eV_per_atom_in_ranges_from_the_fermi_level": {"−1.5 to 0 eV": 2.1, "−0.3 to 0 eV": 0.71, "0 to 0.3 eV": 0.49, "0 to 1.5 eV": 0.44}, "shares_at_the_fermi_level_percent": {"Ni 3d": 92, "Ge 4p": 2, "In 5s": 1, "In 5p": 1, "Ge 4s": 1, "the rest": 3}, "states_at_the_fermi_level_per_eV_per_atom_of_its_element": {"Ni 3d": 0.85, "In 5s": 0.11, "In 5p": 0.058, "Ge 4s": 0.026, "Ge 4p": 0.09}}, "structure": {"cell": {"a": 3.593, "c": 10.749}, "sites": [["Ni", "1a", 0, 0, 0], ["Ni", "2e", 0, 0.5, 0.5], ["Ni", "2g", 0, 0, 0.3401], ["Ni", "4i", 0, 0.5, 0.1797], ["In", "1c", 0.5, 0.5, 0], ["Ge", "2h", 0.5, 0.5, 0.3365]], "relaxed_in": "r²SCAN", "starting_structure": "a calculated one from the Alexandria database"}, "ground_state": {"method": "r²SCAN", "program": "our DFT code", "energy_above_hull_meV_per_atom": 29, "magnetic_order": "ferromagnetic", "kind_of_order_is_decided_in_this_method": false}, "notes_on_the_results": {"notes": ["Within 1.5 eV of the Fermi level the density of states, per eV and atom and averaged over about 0.1 eV, is highest (3.41) at −1.25 eV. It stays above half of that from −1.53 to −0.58 eV, which reaches beyond those 1.5 eV. Within 1.5 eV of the Fermi level it is lowest (0.32) at +0.35 eV.", "The remaining notes are on the crystal's structure and ground state.", "The magnetic order is undecided, since the lowest states are too close to rank with confidence. DFT often gives a metal weak moments that the real one lacks, so this one's may not be real."]}, "run_times": {"this_property": ["Our DFT code, r²SCAN single point with density of states (12 atoms, 400 k-points, 1,944-point k-mesh for the density of states, spin-polarised): 67 s on 16 vCPUs (AMD EPYC)."]}}